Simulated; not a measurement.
{"formula": "TcBe8Al3", "space_group": "P3m1", "property": "electric field gradients and quadrupole couplings", "method": {"name": "r²SCAN", "program": "dft", "known_error": "In our tests on 74 crystals, 83 quadrupole couplings of various elements lay typically 10% from the measured ones, and within 25% four times in five, though small ones can be far off."}, "notes": ["The gradients are for atoms at rest. Vzz is the tensor's principal value of largest size. A coupling is the size of eQVzz/h, for the isotope's tabulated quadrupole moment Q (Stone, IAEA, INDC(NDS)-0833, 2021). A site's number counts its element's sites in the structure's order."], "caution": "Some of these results are doubtful; see the notes after them.", "values": {"sites": {"Tc": {"Vzz_1e21_V_per_m2": 5.13, "asymmetry": 0.0, "isotope": "99Tc", "quadrupole_coupling_size_MHz": 16.0, "highest_NQR_line_MHz": 2.67}, "Be1": {"Vzz_1e21_V_per_m2": 0.03}, "Be2": {"Vzz_1e21_V_per_m2": -0.22, "asymmetry": 0.0, "isotope": "9Be", "quadrupole_coupling_size_MHz": 0.283, "highest_NQR_line_MHz": 0.142}, "Be3": {"Vzz_1e21_V_per_m2": 0.31, "asymmetry": 0.85, "isotope": "9Be", "quadrupole_coupling_size_MHz": 0.397, "highest_NQR_line_MHz": 0.221}, "Be4": {"Vzz_1e21_V_per_m2": 0.14, "asymmetry": 0.87, "isotope": "9Be", "quadrupole_coupling_size_MHz": 0.182, "highest_NQR_line_MHz": 0.102}, "Al1": {"Vzz_1e21_V_per_m2": -1.69, "asymmetry": 0.0, "Vzz_axis": "along c (towards a neighbouring Tc)", "isotope": "27Al", "quadrupole_coupling_size_MHz": 5.99, "highest_NQR_line_MHz": 1.8}, "Al2": {"Vzz_1e21_V_per_m2": 1.55, "asymmetry": 0.0, "Vzz_axis": "along c", "isotope": "27Al", "quadrupole_coupling_size_MHz": 5.49, "highest_NQR_line_MHz": 1.65}, "Al3": {"Vzz_1e21_V_per_m2": -0.94, "asymmetry": 0.0, "Vzz_axis": "along c (towards a neighbouring Al)", "isotope": "27Al", "quadrupole_coupling_size_MHz": 3.33, "highest_NQR_line_MHz": 0.999}}}, "structure": {"cell": {"a": 4.424, "c": 7.052}, "sites": [["Tc", "1a", 0, 0, 0], ["Be", "1b", "1/3", "2/3", 0.0553], ["Be", "1b", "1/3", "2/3", 0.5499], ["Be", "3d", 0.164, 0.836, 0.3041], ["Be", "3d", 0.499, 0.501, 0.8097], ["Al", "1a", 0, 0, 0.6321], ["Al", "1c", "2/3", "1/3", 0.1059], ["Al", "1c", "2/3", "1/3", 0.4959]], "relaxed_in": "r²SCAN", "starting_structure": "a guess, made by putting other elements into another crystal's structure, and relaxing or resizing it with learned potentials"}, "ground_state": {"method": "r²SCAN", "program": "dft", "energy_above_hull_meV_per_atom": 0, "magnetic_order": "none"}, "notes_on_the_results": {"notes": ["By Löwdin's projections, Al1's p orbital along the axis of Vzz holds 0.61 electrons, and the two across it 0.55 each on average; Al2's p orbital along the axis of Vzz holds 0.56 electrons, and the two across it 0.61 each on average; Al3's p orbital along the axis of Vzz holds 0.63 electrons, and the two across it 0.58 each on average. These counts move charge from anions to cations, so they compare only between sites with like neighbours, and to about 0.03 electron. In our tests an imbalance of under 0.2 electron followed the gradient poorly.", "At Tc, Be1, Be2, Be3 and Be4, a coarser mesh of k-points may change the gradient by up to a quarter, or by 0.04 × 10²¹ V/m² where it is small.", "At Be1 the asymmetry comes out as 0.00, and 9Be's coupling and highest NQR line as 0.044 and 0.022 MHz. Only Vzz is given as a value, and it shows only that the gradient is near zero, since in a metal so small a one may be mostly the k-mesh's noise.", "Where the asymmetry is near 1, Vzz's sign and axis say little."]}, "run_times": {"this_property": ["r²SCAN single point with electric field gradients (12 atoms, 1,944 k-points): 12 s on 16 vCPUs (Intel Xeon).", "r²SCAN single point with electric field gradients (12 atoms, 847 k-points): 22 s on 4 vCPUs (Intel Xeon).", "r²SCAN single point (12 atoms, 847 k-points): 27 s on 4 vCPUs (Intel Xeon).", "Together these used 6.5 vCPU-minutes."]}}